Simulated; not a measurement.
{"formula": "Cd2Cr3O8", "space_group": "P-1", "property": "effective masses", "method": {"name": "r²SCAN+U without spin–orbit coupling or phonons, as the bare bands' conductivity masses, averaged over each edge's carriers at 300 K", "program": "The DFT code and BoltzTraP2 26.3.1"}, "notes": ["A carrier's mass is the harmonic mean over directions.", "The distance to the next band is the least at one k-point, among the states within 0.1 eV of the edge.", "A density-of-states mass is that of one band with both spins which would hold as many carriers.", "The moments are held in their order, which a real crystal may have lost at 300 K. Another order, even of nearly the same energy, can halve or double a heavy mass.", "These masses can depend strongly on the U, and with the same U two codes differed by a quarter in one of our tests. Real carriers in such a crystal may hop as small polarons, which are left out.", "Coordinates of k are in the reciprocal axes of the conventional cell.", "The remaining notes are on the crystal's structure and ground state.", "r²SCAN+U can choose the wrong magnetic order, or give one to a crystal that really has none.", "With a U, an order of the d orbitals can distort a crystal far more than it really does."], "caution": "Some of these results are doubtful; see the notes after them.", "values": {"electron_mass_mₑ": 4.6, "electron_masses_by_direction_mₑ": {"at 13° from [1−10]": 3.4, "at 17° from c": 5.2, "at 17° from [111]": 6.0}, "electron_density_of_states_mass_mₑ": 4.9, "effective_density_of_conduction_states_at_300_K_per_cm3": 2.7e+20, "conduction_bottom_at": "zone-boundary point k = (0, 0, 0.5)", "distance_to_the_next_conduction_band_of_its_spin_eV": 0.08, "distance_to_the_conduction_bottom_of_the_other_spin_eV": 1.76, "hole_mass_mₑ": 2.8, "hole_masses_by_direction_mₑ": {"at 14° from b": 1.6, "at 14° from the normal to the ab plane": 4.0, "at 7° from a": 4.7}, "hole_density_of_states_mass_mₑ": 3.8, "effective_density_of_valence_states_at_300_K_per_cm3": 1.9e+20, "valence_top_at": "near k = (−0.38, 0.05, 0.07)", "distance_to_the_next_valence_band_of_its_spin_eV": 0.21, "distance_to_the_valence_top_of_the_other_spin_eV": 1.0}, "structure": {"cell": {"a": 4.989, "b": 5.892, "c": 6.169, "alpha": 116.93, "beta": 109.55, "gamma": 90.57}, "sites": [["Cd", "2i", 0.1749, 0.716, 0.4377], ["Cr", "1a", 0, 0, 0], ["Cr", "2i", 0.4905, 0.7412, 0.0062], ["O", "2i", 0.0993, 0.1306, 0.8086], ["O", "2i", 0.1043, 0.68, 0.7903], ["O", "2i", 0.4178, 0.0949, 0.2002], ["O", "2i", 0.4627, 0.6078, 0.2069]], "relaxed_in": "r²SCAN+U (U = 1 eV on Cr)", "starting_structure": "a calculated one from the Open Quantum Materials Database"}, "ground_state": {"method": "r²SCAN+U", "program": "dft", "energy_above_hull_meV_per_atom": 57, "magnetic_order": "ferromagnetic"}, "notes_on_the_results": {"notes": ["The gap of these bands, 0.49 eV, is well under HSE06's, 1.96, but HSE06 can overstate the gaps of such compounds, so either may be the nearer.", "The real crystal may be a metal, without these band edges.", "The remaining notes are on the crystal's structure and ground state.", "The crystal's relaxation began in space group C2/m with 13 atoms in the primitive cell, and didn't keep that symmetry.", "In our tests on oxides of tetravalent or pentavalent Cr, so narrow a gap in r²SCAN with a U was typically a quarter of HSE06's. So it may be several times too narrow, though the only one that we could set against measurement was too wide."], "on_the_method": {"known_error": "We have no test on magnets or on bands as narrow as its electrons', whose masses depend strongly on the functional and the U, and whose real carriers often hop as small polarons."}}, "run_times": {"this_property": ["r²SCAN+U single point with band energies, 6 runs (13 atoms, 288 k-points, spin-polarised): from 22 s (bands at 1 k-point) to 55 s (bands at 320 k-points) on 16 vCPUs (Intel Xeon), summing to 4.0 min.", "BoltzTraP2, band interpolation and Boltzmann transport (13 atoms, 7 bands, 550 irreducible k-points): 20 s on 4 vCPUs (AMD EPYC).", "Together these used 66 vCPU-minutes."]}}